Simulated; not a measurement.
{"formula": "ScMn2BC", "space_group": "Cmcm", "property": "magnetic moments under pressure", "method": {"name": "r²SCAN, from cells of slightly less and more volume with the shape and atoms relaxed, at 0 K", "program": "dft", "known_error": "In our tests of r²SCAN on three strongly magnetic metals, the net moment's fall with pressure was within 12% of the measured one in two of them, but three times too small in YFe₂, and in 29 crystals whose d ln m/d ln V was 1 or more, another meta-GGA found no magnetic order in half, and typically differed by a factor of two in the rest."}, "notes": ["r²SCAN can give V, Cr or Mn moments that are too large, or that the real metal lacks, and may then make it far too soft. In one test, on ten metals in which a third or more of the atoms were of those elements and had at least 1 μB, three bulk moduli were 24 to 43% below the measured ones, and the rest within 18%.", "The remaining notes are on the crystal's structure and ground state.", "r²SCAN can give a metal moments that are too large, or that the real one lacks, and can choose the wrong order."], "caution": "The crystal's structure or ground state is in some doubt; see the notes after the results.", "structure": {"cell": {"a": 3.287, "b": 10.073, "c": 6.575}, "sites": [["Sc", "4c", 0, 0.4586, 0.25], ["Mn", "8f", 0, 0.1764, 0.0627], ["B", "4c", 0, 0.7373, 0.25], ["C", "4a", 0, 0, 0]], "relaxed_in": "r²SCAN", "starting_structure": "a calculated one from the Alexandria database"}, "values": {"log_moment_slope_with_log_volume": 3.14, "hydrostatic_bulk_modulus_GPa": 169}, "ground_state": {"method": "r²SCAN", "program": "dft", "energy_above_hull_meV_per_atom": 43, "magnetic_order": "antiferromagnetic", "kind_of_order_is_decided_in_this_method": false}, "notes_on_the_results": {"notes": ["With 2% less and more volume (steps of 0.02 in ln V), and the shape and atoms relaxed, in the same magnetic order, the pressure changes by +3.56 and −3.20 GPa, which is a bulk modulus of 169 GPa. Each 1% of volume changes a by 0.30%, b by 0.39% and c by 0.31%.", "The integral of the spin density's size, which is 0.83 μB per atom, changes by −6.31% when squeezed and by +6.25% when stretched, so d ln m/d ln V is 3.14.", "The remaining notes are on the crystal's structure and ground state.", "The magnetic order is undecided, since the lowest states are too close to rank with confidence."]}, "run_times": {"this_property": ["r²SCAN relaxation in a fixed cell, 8 runs (10 atoms, 750 k-points, spin-polarised): from 19 s (2 steps) to 44 s (4 steps) on 16 vCPUs (AMD EPYC), summing to 4.3 min."]}}